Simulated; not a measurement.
{"formula": "BaRuZnGa2", "space_group": "P4/mmm", "property": "relaxed structure and formation energy", "method": {"name": "r²SCAN", "program": "dft", "known_error": "On alloys and other crystals with few anions or none in our tests, it missed measured formation enthalpies by 0.05 eV per atom and volumes by 1.5% on average. Its competing phases and elements may have used one too. Put on one zero, their energies agreed within 0.13 meV per atom in nine of ten, but about one magnetic run in fifty ended in another state."}, "notes": ["A learned potential took the relaxation's first steps, and DFT finished it. No distortion of lower symmetry was looked for, except any that an order of spins or orbitals brings, so the crystal may be unstable against one.", "The hull is built from a list of measured and predicted phases of these elements, in the same method. Most of those were relaxed by a learned potential and then loosely by DFT, which in a few left the potential's cell as it was.", "In our tests the cohesive energies of 22 transition metals missed by 0.4 eV per atom on average, and a compound carries its elements' errors in proportion.", "The states at the Fermi level are averaged over about 0.1 eV.", "Our list of phases has no other structure of this formula, so none was compared."], "structure": {"cell": {"a": 4.805, "c": 4.948}, "sites": [["Ba", "1a", 0, 0, 0], ["Ru", "1d", 0.5, 0.5, 0.5], ["Zn", "1c", 0.5, 0.5, 0], ["Ga", "2e", 0, 0.5, 0.5]], "relaxed_in": "r²SCAN", "before_relaxation": {"source": "a calculated one from the Open Quantum Materials Database", "space_group": "P4/mmm", "cell": {"a": 4.846, "c": 4.994}, "sites": [["Ba", "1a", 0, 0, 0], ["Ru", "1d", 0.5, 0.5, 0.5], ["Zn", "1c", 0.5, 0.5, 0], ["Ga", "2e", 0, 0.5, 0.5]]}}, "values": {"formation_energy_eV_per_atom": -0.474, "energy_above_hull_meV_per_atom": 0, "cohesive_energy_eV_per_atom": 3.57, "band_gap_eV": 0.0, "states_at_fermi_level_per_eV_per_atom": 0.26, "unenhanced_sommerfeld_coefficient_mJ_per_K2_per_mol_of_atoms": 0.62, "density_g_per_cm3": 6.44, "volume_Å3_per_atom": 22.85, "magnetic_order": "none", "dimensions_of_bonding": 3, "is_polar": false, "nearest_neighbours_Å": {"Ru–Ga": 2.4, "Ru–Zn": 2.47, "Ba–Zn": 3.4}, "neighbours": {"Ba": "4 Zn at 3.40 Å and 8 Ga at 3.45 Å [cuboctahedron]", "Ru": "4 Ga at 2.40 Å and 2 Zn at 2.47 Å", "Zn": "2 Ru at 2.47 Å (180° apart) and 4 Ba at 3.40 Å", "Ga": "2 Ru at 2.40 Å (180° apart), 4 Ga at 3.40 Å, 4 Ba at 3.45 Å and 4 Zn at 3.45 Å"}, "lowest_mixture_of_other_formulas": [{"formula": "BaRuGa3", "space_group": "Pm-3m", "share_of_atoms": 0.5, "formation_energy_eV_per_atom": -0.529, "structure_is_from": "Alexandria"}, {"formula": "BaRuZn2Ga", "space_group": "P4/mmm", "share_of_atoms": 0.5, "formation_energy_eV_per_atom": -0.337, "structure_is_from": "Alexandria"}], "energy_above_that_mixture_meV_per_atom": -41}, "notes_on_the_results": {"notes": ["The formation energy is relative to bcc Ba, hcp Ru, hcp Zn and α-Ga.", "The relaxed crystal is itself among the listed phases, one from OQMD.", "No lower state came from starting with parallel or opposed spins.", "Its electrons could fill whole bands, but these overlap the next by at least 0.93 eV."]}, "run_times": {"relaxation_and_ground_state": ["The learned potential PET-MAD, first guess at the structure, which DFT may not use (5 atoms): 10 s on 4 vCPUs (Intel Xeon).", "r²SCAN single point, 10 runs: from 10 s (5 atoms, 5×5×5 k-mesh, spin-polarised) to 16 s (10 atoms, 144 k-points, spin-polarised, light settings) on 4 vCPUs (AMD EPYC), summing to 2.3 min.", "r²SCAN relaxation, 2 runs (5 atoms, 4 steps): 14 s (320 k-points) and 27 s (700 k-points) on 4 vCPUs (AMD EPYC).", "r²SCAN single point with band energies (5 atoms, 392 k-points, bands at 193 k-points): 14 s on 4 vCPUs (AMD EPYC).", "Together these used 13 vCPU-minutes."]}}